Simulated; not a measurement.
{"formula": "K2PbHgI4", "space_group": "C2/m", "property": "band gap", "method": {"name": "HSE06, without phonons or spin–orbit coupling, but for the values that name the coupling", "program": "dft", "known_error": "In our tests on ten halides of Tl or Pb, HSE06 without spin–orbit coupling missed the measured gap by 0.3 eV on average, either way."}, "notes": ["The change that spin–orbit coupling makes to the gap is from HSE06 made self-consistent with it.", "If this is a halide perovskite, its gap with the coupling is far too narrow: in our tests by 0.5 eV with germanium, and in static cubic cells by 1.1 to 2.1 with tin and 1.5 with lead.", "Coordinates of k are in the reciprocal axes of the conventional cell."], "values": {"band_gap_eV": 3.06, "gap_type": "indirect", "valence_top_at": "zone-boundary point k = (1, 0, −0.5)", "conduction_bottom_at": "zone-boundary point k = (1, 0, 0)", "least_direct_gap_eV": 3.11, "least_direct_gap_at": "zone-boundary point k = (1, 0, −0.5)", "band_gap_with_spin_orbit_eV": 2.45, "gap_type_with_spin_orbit": "direct, or nearly so", "least_direct_gap_with_spin_orbit_eV": 2.45}, "structure": {"cell": {"a": 14.682, "b": 4.784, "c": 9.734, "beta": 109.24}, "sites": [["K", "4i", 0.1968, 0, 0.7063], ["Pb", "2a", 0, 0, 0], ["Hg", "2d", 0, 0.5, 0.5], ["I", "4i", 0.1415, 0, 0.3281], ["I", "4i", 0.3735, 0, 0.0749]], "relaxed_in": "r²SCAN+rVV10", "starting_structure": "a calculated one from the Alexandria database"}, "ground_state": {"method": "r²SCAN+rVV10", "program": "dft", "energy_above_hull_meV_per_atom": 64, "band_gap_eV": 2.73, "band_gap_with_spin_orbit_eV": 2.1, "magnetic_order": "none"}, "run_times": {"this_property": ["HSE06 single point with band energies, 2 runs (8 atoms): 14 s (16 k-points, bands at 1 k-point) and 29 s (36 k-points, bands at 7 k-points) on 16 vCPUs (Intel Xeon).", "HSE06+SOC single point with band energies (8 atoms, 16 k-points, bands at 1 k-point): 2.3 min on 16 vCPUs (Intel Xeon).", "Together these used 48 vCPU-minutes."]}}